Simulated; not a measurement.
{"formula": "Y3In3ZrSe8", "space_group": "R-3m", "property": "relaxed structure and formation energy", "method": {"name": "r²SCAN+rVV10", "program": "dft", "known_error": "On compounds with a large volume per atom in our tests, it missed measured formation enthalpies by 0.06 eV per atom and volumes by 1.7% on average. Its competing phases and elements may have used one too. Put on one zero, their energies agreed within 0.13 meV per atom in nine of ten, but about one magnetic run in fifty ended in another state."}, "notes": ["A learned potential took the relaxation's first steps, and DFT finished it. No distortion of lower symmetry was looked for, except any that an order of spins or orbitals brings, so the crystal may be unstable against one.", "The hull is built from a list of measured and predicted phases of these elements, in the same method. Most of those were relaxed by a learned potential and then loosely by DFT, which in a few left the potential's cell as it was.", "In our tests the cohesive energies of 22 transition metals missed by 0.4 eV per atom on average, and a compound carries its elements' errors in proportion.", "A label such as Se1 counts that element's sites, in the structure's order.", "Our list of phases has no other structure of this formula, so none was compared."], "caution": "Some of these results are doubtful; see the notes after them.", "values": {"formation_energy_eV_per_atom": -1.507, "energy_above_hull_meV_per_atom": 34, "cohesive_energy_eV_per_atom": 4.74, "band_gap_eV": 0.2, "gap_is_direct": true, "least_direct_gap_eV": 0.2, "density_g_per_cm3": 5.14, "volume_Å3_per_atom": 28.75, "magnetic_order": "none", "dimensions_of_bonding": 3, "is_polar": false, "nearest_neighbours_Å": {"Zr–Se": 2.73, "Y–Se": 2.84, "In–Se": 3.2}, "neighbours": {"Y": "6 Se (2 at 2.84 and 4 at 2.86 Å) [YSe₆ octahedron, angles 85 to 95°]", "In": "6 Se (4 at 3.20 and 2 at 3.21 Å) [InSe₆ octahedron, angles 74 to 106°]", "Zr": "6 Se at 2.73 Å [ZrSe₆ octahedron]", "Se1": "3 Y at 2.84 Å and 3 In at 3.21 Å", "Se2": "1 Zr at 2.73 Å, 2 Y at 2.86 Å and 2 In at 3.20 Å"}, "lowest_mixture_of_other_formulas": [{"formula": "Y2Se3", "space_group": "Fddd", "share_of_atoms": 0.5, "formation_energy_eV_per_atom": -2.192, "structure_is_from": "the Materials Project"}, {"formula": "InSe", "space_group": "R3m", "share_of_atoms": 0.2, "formation_energy_eV_per_atom": -0.654, "structure_is_from": "the Materials Project"}, {"formula": "ZrSe2", "space_group": "P-3m1", "share_of_atoms": 0.2, "formation_energy_eV_per_atom": -1.57, "structure_is_from": "the Materials Project"}, {"formula": "In", "share_of_atoms": 0.1}], "energy_above_that_mixture_meV_per_atom": 34}, "structure": {"cell": {"a": 8.073, "c": 22.926}, "sites": [["Y", "9d", 0.5, 0, 0.5], ["In", "9e", 0.5, 0, 0], ["Zr", "3b", 0, 0, 0.5], ["Se", "6c", 0, 0, 0.2372], ["Se", "18h", 0.1591, 0.8409, 0.5689]], "relaxed_in": "r²SCAN+rVV10", "before_relaxation": {"source": "a calculated one from the Alexandria database", "space_group": "R-3m", "cell": {"a": 8.149, "c": 23.24}, "sites": [["Y", "9d", 0.5, 0, 0.5], ["In", "9e", 0.5, 0, 0], ["Zr", "3b", 0, 0, 0.5], ["Se", "6c", 0, 0, 0.2369], ["Se", "18h", 0.1589, 0.8411, 0.5683]]}}, "notes_on_the_results": {"notes": ["With a gap as narrow as this crystal's, r²SCAN+rVV10 can put the wrong valley lowest, as it does in Ge.", "Through its 6 Se, Y shares edges with 4 Y, 4 In and 2 Zr, and corners with 6 In. Through its 6 Se, In shares edges with 4 Y, 4 In and 2 Zr, and corners with 6 Y. Through its 6 Se, Zr shares edges with 6 Y and 6 In.", "The formation energy is relative to hcp Y (ferromagnetic in r²SCAN+rVV10, unlike the real metal; the moments lower that metal by about 40 meV per Y atom), fcc In, ω-Zr (lower in r²SCAN+rVV10 than its usual form) and trigonal Se.", "No moments survive from a start with parallel spins.", "The band gap is direct, at the zone-boundary point k = (0, 0, 1.5). Here k is in the reciprocal axes of the conventional cell.", "In r²SCAN+rVV10, a gap as narrow as this crystal's is often half the real one, or less."]}, "run_times": {"relaxation_and_ground_state": ["The learned potential PET-MAD, first guess at the structure, which DFT may not use (15 atoms): 12 s on 4 vCPUs (AMD EPYC).", "r²SCAN+rVV10 single point, 3 runs (15 atoms): from 8 s (3×3×3 k-mesh, light settings) to 17 s (25 k-points, spin-polarised) on 4 vCPUs (AMD EPYC), summing to 37 s.", "r²SCAN+rVV10 single point (15 atoms, 128 k-points): 9 s on 16 vCPUs (AMD EPYC).", "r²SCAN+rVV10 relaxation, 3 runs (15 atoms): from 11 s (25 k-points, 6 steps) to 11 s (108 k-points, 2 steps) on 16 vCPUs (AMD EPYC), summing to 33 s.", "r²SCAN+rVV10 single point with band energies, 2 runs (15 atoms, 4×4×4 k-mesh): 10 s (bands at 22 k-points) and 14 s (bands at 52 k-points) on 16 vCPUs (AMD EPYC).", "Together these used 21 vCPU-minutes."]}}